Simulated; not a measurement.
{"formula": "Ni8ZnGe2", "space_group": "Immm", "property": "orbital make-up of the electronic states", "method": {"name": "r²SCAN, with Löwdin's projections of the states", "program": "our DFT code", "known_error": "In our tests on 61 crystals, our DFT code and VASP agreed within 0.05 eV on a centre and 1 point on a share nine times in ten, but another choice of orbitals often changes a share by 10 to 60% of itself, and typically moves a centre by 0.1 eV, or by 0.3 for an early metal's d and 0.7 for a metal's p."}, "notes": ["Our DFT code projects the states on free atoms' orbitals, made orthogonal by Löwdin's method, and our own script averages over energy, so counts and shares are approximate.", "A shell's centre is the mean energy of the middle 80% of its filled states, over all its element's atoms, and its marks are the means around their 10% and 90% points. Its count includes its share of the bonds, so a formally empty shell has one too.", "In our tests against measurement (in arXiv:1505.05245 and arXiv:2007.11150), r²SCAN put the d states of Zn and Cd 1.6 to 3.2 eV too high.", "Energies are from the Fermi level, and states are counted down to −12 eV, or −17 for Zn 3d, Ge 4s and Ge 4p. A shell may have gaps between its marks, so its centre is a mean and needn't be a level. Weight in a distant band can pull a mark far out, and the centre too.", "Densities of states are of both spins, and are converged to about 5%, except beside narrow peaks and in dips. Those at the Fermi level are averaged over about 0.1 eV, so beside a steep edge they take in its tail.", "The rest of the states lies in shells that aren't named, such as most elements' outer s, or in no orbital, as between the atoms. Most metals' empty p shells aren't projected on, so their neighbours' counts and shares take in part of that weight."], "structure": {"cell": {"a": 3.706, "b": 6.354, "c": 10.757}, "sites": [["Ni", "4g", 0, 0.2903, 0], ["Ni", "4i", 0, 0, 0.152], ["Ni", "8l", 0, 0.2288, 0.3384], ["Zn", "2b", 0, 0.5, 0.5], ["Ge", "4j", 0.5, 0, 0.3163]], "relaxed_in": "r²SCAN", "starting_structure": "a calculated one from the Alexandria database"}, "values": {"filled_shells": {"Ni 3d": {"electrons_per_atom": 8.9, "centre_eV": -1.79, "lower_mark_eV": -3.6, "upper_mark_eV": -0.5}, "Zn 3d": {"electrons_per_atom": 10.0, "centre_eV": -7.22, "lower_mark_eV": -7.3, "upper_mark_eV": -6.6}, "Ge 4s": {"electrons_per_atom": 1.5, "centre_eV": -9.98, "lower_mark_eV": -11.5, "upper_mark_eV": -4.8}, "Ge 4p": {"electrons_per_atom": 3.2, "centre_eV": -4.59, "lower_mark_eV": -6.7, "upper_mark_eV": -1.8}}, "states_at_the_fermi_level_per_eV_per_atom": 0.62, "mean_states_per_eV_per_atom_in_ranges_from_the_fermi_level": {"−1.5 to 0 eV": 2.03, "−0.3 to 0 eV": 1.14, "0 to 0.3 eV": 0.46, "0 to 1.5 eV": 0.41}, "shares_at_the_fermi_level_percent": {"Ni 3d": 84, "Ge 4p": 6, "Ge 4s": 1, "the rest": 8}, "states_at_the_fermi_level_per_eV_per_atom_of_its_element": {"Ni 3d": 0.71, "Zn 3d": 0.013, "Ge 4s": 0.046, "Ge 4p": 0.22}}, "ground_state": {"method": "r²SCAN", "program": "our DFT code", "energy_above_hull_meV_per_atom": 65, "magnetic_order": "none"}, "notes_on_the_results": {"notes": ["Within 1.5 eV of the Fermi level the density of states, per eV and atom and averaged over about 0.1 eV, is highest (2.89) at −0.80 eV. It stays above half of that from −2.93 to −0.23 eV, which reaches beyond those 1.5 eV. Within 1.5 eV of the Fermi level it is lowest (0.35) at +0.45 eV."]}, "run_times": {"this_property": ["Our DFT code, r²SCAN single point with density of states (11 atoms, 10×10×10 k-mesh, 19×19×19 k-mesh for the density of states): 2.0 min on 16 vCPUs (Intel Xeon)."]}}